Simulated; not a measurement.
{"formula": "Tb2Ru3Si5", "space_group": "Ibam", "property": "optical response and colour of a metal", "method": {"name": "r²SCAN", "program": "our DFT code", "known_error": "In our tests on 21 metals, its reflectance near 633 nm missed the measured one by 4 percentage points in the median, but by 19 to 28 in copper, TiN and AuAl₂, and in an earlier test by 38 in VN."}, "notes": ["The spectrum is that of independent particles, without local fields or spin–orbit coupling. The free electrons' damping isn't calculated, but taken as 0.1 eV. The transitions between bands are smeared by 0.1 eV, and their lifetimes, which would smooth peaks and dips, are left out.", "A reflectance is a flat surface's at normal incidence, and the colour is that of its mirror reflection in daylight. They and ε are means over polarisations. The film is free-standing and has that mean ε, and the sunlight is AM1.5G. The sphere is far smaller than the wavelength, and a value for a range is a mean over photon energy. The dip is the lowest clear local minimum from 390 to 750 nm, and its place is only rough.", "The 4f electrons of Tb are held in the core, so every transition from or to them is missing.", "The lowest plasmon is taken as the first energy at which ε₁ rises through zero with an ε₂ under 2, or under 5 if that zero is sharp. The strongest peak of energy loss can lie far higher. Over 8 eV ε₁ often grazes zero, so the plasmon can be many eV wide, and another zero could have counted. Its energy hasn't been tested against measurement.", "The remaining notes are on the crystal's structure and ground state.", "A real form can lie above another if it is made at high pressure or temperature. DFT can also misrank two forms, as r²SCAN puts rutile above anatase, and hcp Co above bcc.", "Tb is calculated as trivalent, with its 4f electrons held in the core, so their moment and levels are left out. Its PAW file is pslibrary's, regenerated with an added f projector that was set by agreement with VASP."], "values": {"unscreened_plasma_energy_of_free_electrons_eV": 1.69, "least_unscreened_plasma_energy_over_polarisations_eV": 1.11, "polarisation_of_plasmon_and_onset": "along c", "lowest_plasmon_eV": 19.03, "interband_onset_eV": null, "reflectance_percent": {"450 nm": 43, "550 nm": 43, "633 nm": 44, "650 nm": 45}, "permittivity_at_633_nm": {"ε1": 8.5, "ε2": 15}, "dip_in_reflectance": {"wavelength_nm": 410, "reflectance_percent": 40}, "interband_ε2": {"0.5 eV": 33, "0.75 eV": 33, "1 eV": 25, "1.25 eV": 19, "1.5 eV": 19, "2 eV": 15, "3 eV": 13, "5 eV": 13}, "colour_CIELAB": {"L*": 72, "a*": 0, "b*": 1, "C*": 1}, "sunlight_absorbed_by_an_opaque_piece_percent": 52, "daylight_through_a_10_nm_film_percent": 28, "width_of_hyperbolic_range_eV": 0.0, "absorption_of_a_small_sphere_in_water_um2_per_um3": {"400 to 700 nm": 12, "700 to 1350 nm": 4.9}, "mean_interband_ε2_from_800_to_2500_nm": 25}, "structure": {"cell": {"a": 9.604, "b": 12.097, "c": 5.591}, "sites": [["Tb", "8j", 0.2321, 0.3651, 0], ["Ru", "4a", 0, 0, 0.25], ["Ru", "8j", 0.0933, 0.6456, 0], ["Si", "4b", 0.5, 0, 0.25], ["Si", "8g", 0, 0.2086, 0.25], ["Si", "8j", 0.1674, 0.0964, 0]], "relaxed_in": "r²SCAN", "starting_structure": "a calculated one from the Materials Project"}, "ground_state": {"method": "r²SCAN", "program": "our DFT code", "energy_above_hull_meV_per_atom": 10, "magnetic_order_without_4f_moments": "none"}, "notes_on_the_results": {"notes": ["The free electrons' plasma energy is 1.69 eV (1.6 along a, 1.1 along b and 2.2 along c). The plasmon is given for light polarised along c, where the crystal conducts best. That polarisation's ε₁ first rises through zero at 0.53 eV, but with an ε₂ of 39 that is too damped to count as a plasmon. The lowest zero that is sharp, or has little loss, is the plasmon at 19.03 eV.", "For light polarised along c, the ε₂ of the transitions between bands is already over 1 at 0.3 eV, the lowest energy that is looked at, so no onset is given. A clear window, in which it stays under 1 just above the plasmon, is looked for only where the plasmon lies under 5 eV.", "At 633 nm, depending on the polarisation, it reflects 41% along a, 49% along b and 43% along c, a contrast of 8 points.", "The absorption of a small sphere of it in water has no strong, clear peak between 0.5 and 5 eV, but rises to 39 μm² per μm³ by 5 eV. The sphere's plasmon needs ε₁ near −3.5 and a small ε₂.", "From 5.01 eV to 6.75 eV, ε₁ is negative for one polarisation and positive for another, and that is the widest of several such stretches. But to count as hyperbolic it has to be larger in size than ε₂ in both, and no such range is 0.05 eV wide. Within that stretch it comes nearest at 6.44 eV, where ε is 0.97 + 9.7i along a, −1.0 + 9.5i along b and 0.50 + 9.6i along c.", "The remaining notes are on the crystal's structure and ground state.", "The crystal lies 10 meV per atom above another structure of this formula, one built by analogy with a form of Sm₂Ru₃Si₅, in space group P4/mnc."]}, "run_times": {"this_property": ["Our DFT code, r²SCAN single point with independent-particle optics (20 atoms, 192 k-points, 147 empty bands): 28 min on 16 vCPUs (AMD EPYC)."]}}